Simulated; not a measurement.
{"material": "Pnnm NiSb₂(010) on Pnma PtSi(011)", "family": "joints between two conductors", "design": {"substrate": "PtSi", "film": "NiSb2", "fit": 1}, "method": "One abrupt interface between two stoichiometric slabs in vacuum, at 0 K, with the film strained to the substrate. Indices are on the axes of each space group's standard setting. Each crystal was relaxed beforehand in r²SCAN+rVV10 in VASP. The learned potential PET-MAD ranked its faces and endings, and with D3 chose the arrangement, and but for magnetic metals and some other magnets set the film's thinning and inner displacements and each slab's far face, which DFT holds as they are. r²SCAN+rVV10 in our DFT code (PAW, 480 eV, dipole correction) relaxed up to 6 Å on each side of the interface, and the same atoms of each slab alone, for up to three pairs of endings. The values are those of the pair with the highest work of separation less the cost of its two cuts, which is the potential's less what the bare slabs gain in DFT.", "check_against_measurements": {"summary": "The works were compared with published values for 30 pairs. The 6 pairs of solid elements, whose values rest on estimated surface energies, were 0.27 J/m² off (root mean square), but the 24 of a metal on a carbide, nitride or boride, mostly measured as liquid drops and then raised by 28% (the median by which the solid metals' calculated surface energies exceed their liquids' measured surface tensions), were 1.3 J/m² too high on average, and their differences hardly beat predicting none (1.15 against 1.26 J/m²). The work functions of 41 faces, nearly all of elements, were 0.31 eV off, and 0.11 eV too low on average. Works between other compounds, and the distance, are unchecked. About a fifth of the library was added after this comparison: most of its magnets, ordered alloys and semimetals, every crystal of over 24 atoms, and those with Pr, Nd or a noble gas.", "properties": {"work of separation": {"bar": "missed, with an error in a change of 1.18 J/m², against a bar of 0.45 and 1.44 for predicting no change", "least_change_taken_as_resolved": "1.45 J/m²"}, "contact potential": {"bar": "missed, with an error in a change of 0.41 eV, against a bar of 0.30 and 0.82 for predicting no change", "least_change_taken_as_resolved": "0.45 eV"}}}, "warnings": ["Nothing tests how far the two crystals would react in time, or whether this interface could be grown. Other faces, endings or oxygen contents can give very different values."], "caution": "Some of these results are doubtful; see the notes after them.", "substrate": {"formula": "PtSi", "space_group": "Pnma", "lattice_lengths_A": [5.611, 3.606, 5.932], "face": "(011)", "cells_in_the_ending": 1, "outer_planes_before_relaxing": "Si₂, Pt₂ at 0.9 Å, Pt₂ at 1.2 Å, Si₂ at 2.1 Å", "on_the_relaxed_bare_face": "each element's outermost atom lies at a depth of 0.0 Å for Si and 1.0 Å for Pt", "bare_work_function_eV": 5.04}, "film": {"formula": "NiSb2", "space_group": "Pnnm", "lattice_lengths_A": [5.172, 6.294, 3.848], "face": "(010)", "cells_in_the_ending": 1, "outer_planes_before_relaxing": "Sb, Ni at 0.9 Å, Sb at 1.8 Å", "on_the_relaxed_bare_face": "each element's outermost atom lies at a depth of 0.0 Å for Sb and 1.1 Å for Ni", "note": "The lattice lengths are the unstrained crystal's, and the bare levels the strained film's.", "bare_work_function_eV": 4.81}, "fit": "8 cells of NiSb₂(010) on 4 of PtSi(011), with [201] along [100], in 155.8 Å² and 224 atoms; the film is strained by +1.7% and −3.8% in the plane and +0.9% along its normal", "values": {"work_of_separation_J_per_m2": 1.47, "shortest_distance_across_A": 2.22, "contact_potential_eV": -0.23}, "standard_errors": {}, "definitions": {"work_of_separation_J_per_m2": "The energy to part the interface into two relaxed slabs, with the film still strained.", "shortest_distance_across_A": "The shortest distance between an atom of the substrate and one of the film.", "contact_potential_eV": "The film's work function less the substrate's, on the bare faces that join."}, "search": ["the learned potential PET-MAD, with D3's dispersion, relaxed 32 placings, and has a work of separation of 1.58 J/m² for this one", "PtSi ends, before relaxing and in one cell of its face, in Si₂, Pt₂ at 0.9 Å, Pt₂ at 1.2 Å, Si₂ at 2.1 Å", "NiSb₂ ends, before relaxing and in one cell of its face, in Sb, Ni at 0.9 Å, Sb at 1.8 Å"], "other_endings": [], "bonding": "shortest distance across 2.22 Å (Ni–Si, the film's atom first); contacts within 1.17 times their covalent radii and 0.7 Å of both atoms' shortest: Ni–Si 3.9 per nm² at 2.22–2.59 Å, Sb–Si 4.5 per nm² at 2.46–2.92 Å, Sb–Pt 3.9 per nm² at 2.66–2.83 Å", "structure": {"cell_A": [[-11.221, 0.0, 0.0], [-5.611, -13.884, 0.0], [0.0, 0.0, 38.4]], "symbols": "Si Si Pt Pt Pt Pt Si Si Si Si Pt Pt Pt Pt Si Si Si Si Pt Pt Pt Pt Si Si Si Si Pt Pt Pt Pt Si Si Si Si Pt Pt Pt Pt Si Si Si Si Pt Pt Pt Pt Si Si Si Si Pt Pt Pt Pt Si Si Si Si Pt Pt Pt Pt Si Si Si Si Pt Pt Pt Pt Si Si Si Si Pt Pt Pt Pt Si Si Si Si Pt Pt Pt Pt Si Si Si Si Pt Pt Pt Pt Si Si Si Si Pt Pt Pt Pt Si Si Si Si Pt Pt Pt Pt Si Si Si Si Pt Pt Pt Pt Si Si Si Si Pt Pt Pt Pt Si Si Sb Ni Sb Sb Ni Sb Sb Ni Sb Sb Ni Sb Sb Ni Sb Sb Ni Sb Sb Ni Sb Sb Ni Sb Sb Ni Sb Sb Ni Sb Sb Ni Sb Sb Ni Sb Sb Ni Sb Sb Ni Sb Sb Ni Sb Sb Ni Sb Sb Ni Sb Sb Ni Sb Sb Ni Sb Sb Ni Sb Sb Ni Sb Sb Ni Sb Sb Ni Sb Sb Ni Sb Sb Ni Sb Sb Ni Sb Sb Ni Sb Sb Ni Sb Sb Ni Sb Sb Ni Sb Sb Ni Sb Sb Ni Sb", "substrate_atoms": 128, "positions_from_the_learned_potential_A": [[-6.58, -3.89, 7.2], [-7.45, -0.42, 7.21], [-8.42, -5.29, 8.01], [-5.61, -1.82, 8.02], [-8.38, -2.44, 8.25], [-11.27, -5.91, 8.25], [-10.21, -3.86, 8.98], [-9.44, -0.38, 8.98], [-6.64, -2.15, 10.13], [-7.38, -5.62, 10.13], [-8.42, -3.57, 11.0], [-5.61, -0.1, 11.0], [-8.44, -0.69, 11.26], [-11.2, -4.16, 11.27], [-10.23, -2.1, 12.14], [-9.41, -5.57, 12.14], [-6.65, -0.38, 13.19], [-7.43, -3.84, 13.21], [-8.42, -1.79, 14.08], [-5.63, -5.25, 14.05], [-8.42, -5.84, 14.35], [-11.21, -2.38, 14.33], [-10.2, -0.31, 15.23], [-9.43, -3.79, 15.23], [-6.69, -5.56, 16.32], [-7.6, -2.14, 16.44], [-8.42, -7.1, 17.3], [-5.64, -3.47, 16.98], [-8.43, -4.23, 17.36], [-11.26, -0.59, 17.36], [-10.21, -5.63, 18.38], [-11.07, -2.27, 19.1], [-12.19, -3.89, 7.2], [-1.84, -0.42, 7.21], [-2.81, -5.29, 8.01], [-11.22, -1.82, 8.02], [-2.77, -2.44, 8.25], [-5.66, -5.91, 8.25], [-4.6, -3.86, 8.98], [-3.83, -0.38, 8.98], [-1.03, -2.15, 10.13], [-12.99, -5.62, 10.13], [-2.81, -3.57, 11.0], [-11.22, -0.1, 11.0], [-2.83, -0.69, 11.26], [-5.59, -4.16, 11.27], [-4.62, -2.1, 12.14], [-3.8, -5.57, 12.14], [-0.98, -0.38, 13.2], [-1.79, -3.86, 13.2], [-2.77, -1.79, 14.04], [-11.22, -5.26, 14.09], [-2.81, -5.84, 14.32], [-5.62, -2.37, 14.28], [-4.59, -0.31, 15.05], [-3.83, -3.8, 15.18], [-12.18, -5.65, 16.36], [-1.75, -2.16, 16.29], [-2.87, -6.98, 17.07], [-11.18, -3.58, 17.06], [-2.84, -4.21, 17.36], [-5.67, -0.7, 17.13], [-4.83, -5.28, 18.39], [-3.82, -2.04, 17.87], [-6.58, -10.83, 7.2], [-7.45, -7.36, 7.21], [-8.42, -12.23, 8.01], [-5.61, -8.76, 8.02], [-8.38, -9.38, 8.25], [-11.27, -12.85, 8.25], [-10.21, -10.8, 8.98], [-9.44, -7.33, 8.98], [-6.64, -9.1, 10.13], [-7.38, -12.57, 10.13], [-8.42, -10.52, 11.0], [-5.61, -7.04, 11.0], [-8.44, -7.63, 11.26], [-11.2, -11.1, 11.27], [-10.23, -9.04, 12.14], [-9.41, -12.51, 12.14], [-6.59, -7.32, 13.21], [-7.38, -10.77, 13.18], [-8.38, -8.71, 14.07], [-5.6, -12.2, 14.04], [-8.39, -12.75, 14.24], [-11.24, -9.3, 14.27], [-10.16, -7.28, 15.19], [-9.45, -10.71, 15.08], [-6.52, -12.49, 16.33], [-7.39, -9.04, 16.33], [-2.84, -0.06, 16.84], [-5.56, -10.37, 17.15], [-8.36, -11.14, 17.13], [-11.16, -7.69, 17.29], [-10.23, -12.54, 17.79], [-9.28, -9.23, 18.34], [-12.19, -10.83, 7.2], [-13.06, -7.36, 7.21], [-14.03, -12.23, 8.01], [-11.22, -8.76, 8.02], [-13.99, -9.38, 8.25], [-5.66, -12.85, 8.25], [-4.6, -10.8, 8.98], [-3.83, -7.33, 8.98], [-12.25, -9.1, 10.13], [-12.99, -12.57, 10.13], [-14.03, -10.52, 11.0], [-11.22, -7.04, 11.0], [-14.05, -7.63, 11.26], [-5.59, -11.1, 11.27], [-4.62, -9.04, 12.14], [-15.02, -12.51, 12.14], [-12.23, -7.31, 13.21], [-13.06, -10.78, 13.2], [-14.02, -8.72, 14.09], [-11.26, -12.18, 14.01], [-14.04, -12.77, 14.34], [-5.58, -9.32, 14.34], [-4.58, -7.24, 15.2], [-15.04, -10.72, 15.26], [-12.3, -12.47, 16.28], [-13.05, -9.02, 16.37], [-14.05, -13.88, 17.04], [-11.15, -10.47, 16.94], [-14.0, -10.99, 17.42], [-5.63, -7.49, 17.32], [-15.69, -12.47, 18.28], [-3.78, -8.82, 18.38], [-5.98, -0.96, 31.2], [-11.16, -12.66, 30.05], [-8.95, -13.81, 29.51], [-12.29, -13.0, 27.92], [-8.04, -13.53, 27.06], [-10.12, -12.33, 26.17], [-6.25, -1.05, 24.82], [-11.27, -12.61, 23.91], [-9.18, -13.87, 23.26], [-12.41, -13.03, 21.61], [-8.09, -13.42, 21.14], [-10.07, -12.25, 20.23], [-12.99, -11.37, 31.2], [-12.56, -9.19, 30.05], [-10.36, -10.34, 29.51], [-13.69, -9.53, 27.92], [-9.44, -10.06, 27.06], [-11.52, -8.86, 26.17], [-13.34, -11.42, 24.77], [-12.63, -9.17, 23.83], [-10.55, -10.32, 23.01], [-13.69, -9.78, 21.47], [-9.53, -9.83, 20.67], [-11.58, -8.64, 19.83], [-6.68, -13.1, 31.2], [-6.25, -10.92, 30.05], [-15.27, -12.07, 29.51], [-7.38, -11.26, 27.92], [-14.35, -11.79, 27.06], [-5.21, -10.59, 26.17], [-6.92, -13.15, 24.84], [-6.32, -10.87, 23.92], [-15.51, -12.11, 22.95], [-7.57, -11.11, 21.71], [-14.61, -12.03, 20.5], [-5.48, -10.66, 19.9], [-14.4, -7.9, 31.2], [-2.74, -5.71, 30.05], [-11.76, -6.87, 29.51], [-3.87, -6.06, 27.92], [-10.85, -6.59, 27.06], [-12.93, -5.39, 26.17], [-3.47, -8.0, 24.77], [-2.75, -5.76, 23.87], [-11.91, -6.91, 22.89], [-3.69, -6.23, 21.49], [-10.88, -6.29, 20.54], [-12.97, -5.05, 19.75], [-8.09, -9.63, 31.2], [-7.65, -7.45, 30.05], [-5.45, -8.6, 29.51], [-8.78, -7.79, 27.92], [-4.53, -8.32, 27.06], [-6.61, -7.12, 26.17], [-8.4, -9.67, 24.79], [-7.7, -7.43, 23.85], [-5.6, -8.65, 22.97], [-8.87, -7.61, 21.51], [-4.45, -8.52, 20.66], [-6.53, -7.22, 19.85], [-4.58, -4.43, 31.2], [-4.14, -2.24, 30.05], [-1.94, -3.4, 29.51], [-5.27, -2.58, 27.92], [-12.25, -3.12, 27.06], [-3.11, -1.91, 26.17], [-4.84, -4.58, 24.79], [-4.15, -2.31, 23.95], [-2.04, -3.48, 23.08], [-5.12, -2.75, 21.63], [-12.14, -2.99, 20.91], [-2.93, -1.72, 20.19], [-9.49, -6.16, 31.2], [-9.05, -3.98, 30.05], [-6.85, -5.13, 29.51], [-10.18, -4.32, 27.92], [-5.94, -4.85, 27.06], [-8.02, -3.65, 26.17], [-9.79, -6.26, 24.75], [-9.03, -4.02, 23.89], [-6.93, -5.22, 22.94], [-9.99, -4.19, 21.52], [-5.69, -5.02, 20.62], [-7.67, -3.69, 19.83], [-10.89, -2.69, 31.2], [-10.45, -0.51, 30.05], [-8.25, -1.66, 29.51], [-0.36, -0.85, 27.92], [-7.34, -1.38, 27.06], [-9.42, -0.18, 26.17], [-11.12, -2.8, 24.81], [-10.48, -0.5, 23.94], [-8.42, -1.73, 23.1], [-0.29, -0.63, 21.64], [-7.15, -1.52, 20.99], [-8.98, -0.69, 19.64]], "relaxed_positions_A": [[-6.58, -3.89, 7.2], [-7.45, -0.42, 7.21], [-8.42, -5.29, 8.01], [-5.61, -1.82, 8.02], [-8.38, -2.44, 8.25], [-11.27, -5.91, 8.25], [-10.21, -3.86, 8.98], [-9.44, -0.38, 8.98], [-6.64, -2.15, 10.13], [-7.38, -5.62, 10.13], [-8.42, -3.57, 11.0], [-5.61, -0.1, 11.0], [-8.44, -0.69, 11.26], [-11.2, -4.16, 11.27], [-10.23, -2.1, 12.14], [-9.41, -5.57, 12.14], [-6.65, -0.36, 13.19], [-7.43, -3.83, 13.21], [-8.42, -1.79, 14.08], [-5.66, -5.23, 14.07], [-8.43, -5.82, 14.36], [-11.2, -2.37, 14.33], [-10.2, -0.32, 15.25], [-9.45, -3.78, 15.27], [-6.71, -5.53, 16.33], [-7.61, -2.12, 16.46], [-8.46, -7.08, 17.22], [-5.65, -3.45, 16.97], [-8.45, -4.19, 17.4], [-11.24, -0.59, 17.38], [-10.2, -5.64, 18.41], [-11.0, -2.25, 19.16], [-12.19, -3.89, 7.2], [-1.84, -0.42, 7.21], [-2.81, -5.29, 8.01], [-11.22, -1.82, 8.02], [-2.77, -2.44, 8.25], [-5.66, -5.91, 8.25], [-4.6, -3.86, 8.98], [-3.83, -0.38, 8.98], [-1.03, -2.15, 10.13], [-12.99, -5.62, 10.13], [-2.81, -3.57, 11.0], [-11.22, -0.1, 11.0], [-2.83, -0.69, 11.26], [-5.59, -4.16, 11.27], [-4.62, -2.1, 12.14], [-3.8, -5.57, 12.14], [-0.98, -0.37, 13.21], [-1.8, -3.84, 13.21], [-2.76, -1.78, 14.08], [-11.25, -5.25, 14.12], [-2.83, -5.82, 14.34], [-5.62, -2.34, 14.27], [-4.58, -0.29, 15.07], [-3.86, -3.79, 15.21], [-12.2, -5.63, 16.39], [-1.75, -2.14, 16.35], [-2.88, -7.0, 17.07], [-11.19, -3.56, 17.09], [-2.85, -4.22, 17.4], [-5.67, -0.67, 17.15], [-4.86, -5.23, 18.44], [-3.83, -2.04, 17.92], [-6.58, -10.83, 7.2], [-7.45, -7.36, 7.21], [-8.42, -12.23, 8.01], [-5.61, -8.76, 8.02], [-8.38, -9.38, 8.25], [-11.27, -12.85, 8.25], [-10.21, -10.8, 8.98], [-9.44, -7.33, 8.98], [-6.64, -9.1, 10.13], [-7.38, -12.57, 10.13], [-8.42, -10.52, 11.0], [-5.61, -7.04, 11.0], [-8.44, -7.63, 11.26], [-11.2, -11.1, 11.27], [-10.23, -9.04, 12.14], [-9.41, -12.51, 12.14], [-6.6, -7.3, 13.21], [-7.37, -10.75, 13.19], [-8.38, -8.69, 14.04], [-5.6, -12.19, 14.07], [-8.39, -12.74, 14.24], [-11.24, -9.27, 14.28], [-10.16, -7.27, 15.22], [-9.45, -10.69, 15.08], [-6.52, -12.49, 16.37], [-7.38, -9.01, 16.32], [-2.85, -0.04, 16.86], [-5.57, -10.34, 17.16], [-8.38, -11.11, 17.12], [-11.18, -7.68, 17.32], [-10.23, -12.51, 17.82], [-9.32, -9.22, 18.35], [-12.19, -10.83, 7.2], [-13.06, -7.36, 7.21], [-14.03, -12.23, 8.01], [-11.22, -8.76, 8.02], [-13.99, -9.38, 8.25], [-5.66, -12.85, 8.25], [-4.6, -10.8, 8.98], [-3.83, -7.33, 8.98], [-12.25, -9.1, 10.13], [-12.99, -12.57, 10.13], [-14.03, -10.52, 11.0], [-11.22, -7.04, 11.0], [-14.05, -7.63, 11.26], [-5.59, -11.1, 11.27], [-4.62, -9.04, 12.14], [-15.02, -12.51, 12.14], [-12.25, -7.28, 13.21], [-13.06, -10.75, 13.21], [-14.02, -8.71, 14.1], [-11.27, -12.17, 14.03], [-14.06, -12.76, 14.34], [-5.57, -9.31, 14.34], [-4.6, -7.23, 15.24], [-15.06, -10.71, 15.28], [-12.32, -12.46, 16.3], [-13.06, -9.01, 16.38], [-14.06, -13.87, 17.06], [-11.16, -10.46, 16.92], [-14.02, -10.98, 17.4], [-5.65, -7.43, 17.37], [-15.69, -12.47, 18.32], [-3.84, -8.81, 18.41], [-5.96, -0.93, 31.25], [-11.14, -12.63, 30.1], [-8.94, -13.78, 29.57], [-12.27, -12.97, 27.97], [-8.02, -13.5, 27.11], [-10.1, -12.3, 26.23], [-6.25, -1.04, 24.87], [-11.25, -12.6, 23.97], [-9.16, -13.86, 23.29], [-12.4, -13.02, 21.68], [-8.1, -13.39, 21.16], [-10.09, -12.23, 20.26], [-12.98, -11.34, 31.25], [-12.54, -9.16, 30.1], [-10.34, -10.31, 29.57], [-13.67, -9.5, 27.97], [-9.42, -10.03, 27.11], [-11.5, -8.83, 26.23], [-13.32, -11.4, 24.82], [-12.61, -9.14, 23.88], [-10.55, -10.31, 23.05], [-13.68, -9.74, 21.53], [-9.53, -9.82, 20.69], [-11.57, -8.6, 19.88], [-6.66, -13.08, 31.25], [-6.23, -10.89, 30.1], [-15.25, -12.04, 29.57], [-7.36, -11.23, 27.97], [-14.33, -11.76, 27.11], [-5.19, -10.56, 26.23], [-6.92, -13.14, 24.9], [-6.31, -10.86, 23.98], [-15.5, -12.11, 23.04], [-7.56, -11.09, 21.78], [-14.61, -12.03, 20.63], [-5.46, -10.67, 19.96], [-14.38, -7.87, 31.25], [-2.72, -5.69, 30.1], [-11.74, -6.84, 29.57], [-3.85, -6.03, 27.97], [-10.83, -6.56, 27.11], [-12.91, -5.36, 26.23], [-3.44, -7.97, 24.83], [-2.74, -5.73, 23.91], [-11.89, -6.87, 22.94], [-3.67, -6.2, 21.54], [-10.86, -6.28, 20.6], [-12.93, -5.0, 19.81], [-8.07, -9.6, 31.25], [-7.63, -7.42, 30.1], [-5.43, -8.57, 29.57], [-8.76, -7.76, 27.97], [-4.52, -8.29, 27.11], [-6.59, -7.09, 26.23], [-8.38, -9.65, 24.84], [-7.67, -7.42, 23.89], [-5.57, -8.64, 23.04], [-8.83, -7.6, 21.55], [-4.45, -8.5, 20.73], [-6.49, -7.22, 19.92], [-4.56, -4.4, 31.25], [-4.12, -2.22, 30.1], [-1.92, -3.37, 29.57], [-5.25, -2.56, 27.97], [-12.23, -3.09, 27.11], [-3.09, -1.89, 26.23], [-4.84, -4.55, 24.85], [-4.14, -2.29, 24.02], [-2.03, -3.45, 23.12], [-5.08, -2.71, 21.69], [-12.12, -2.94, 20.95], [-2.92, -1.68, 20.21], [-9.47, -6.13, 31.25], [-9.03, -3.95, 30.1], [-6.83, -5.1, 29.57], [-10.16, -4.29, 27.97], [-5.92, -4.82, 27.11], [-8.0, -3.62, 26.23], [-9.77, -6.24, 24.81], [-9.03, -4.0, 23.95], [-6.92, -5.19, 22.99], [-9.98, -4.17, 21.58], [-5.68, -5.0, 20.68], [-7.65, -3.66, 19.88], [-10.87, -2.66, 31.25], [-10.44, -0.48, 30.1], [-8.23, -1.63, 29.57], [-0.34, -0.82, 27.97], [-7.32, -1.35, 27.11], [-9.4, -0.15, 26.23], [-11.12, -2.78, 24.87], [-10.48, -0.49, 24.01], [-8.42, -1.71, 23.12], [-0.3, -0.59, 21.7], [-7.11, -1.51, 21.04], [-8.92, -0.67, 19.69]], "largest_force_eV_per_A": 0.018}, "notes_on_the_results": {"warnings": ["The joined cell has rearranged, moving an atom of Si in PtSi by 1.9 Å, and another search could end elsewhere.", "The crystals have begun to react or mix, and the values include that. These atoms have lost at least half of their shortest bonds to their own crystal, and are bonded to the other: 1 Si of PtSi (from Pt to Ni)."]}, "run_times": ["structure search with the learned potential PET-MAD and D3 (224 atoms): 461 s on 16 vCPUs (AMD EPYC).", "r²SCAN+rVV10 relaxation of a slab in our DFT code, 3 runs (96 to 224 atoms): 132 to 1,102 s each on 16 vCPUs (AMD EPYC).", "r²SCAN+rVV10 single point of a slab in our DFT code, 3 runs (96 to 224 atoms): 114 to 649 s each on 16 vCPUs (AMD EPYC, Intel Xeon)."]}